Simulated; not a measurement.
{"formula": "Na2Ag2PuSe4", "space_group": "C2/m", "property": "magnetic ground state among collinear orders", "method": {"name": "r²SCAN", "program": "dft", "known_error": "On compounds of Ce, Yb and the actinides in our tests, it told rightly whether a magnet has a net moment or is an antiferromagnet in 29 of 41, and gave moments to 30 of 43 that have no magnetic order."}, "notes": ["The moments are spins alone, and a site's is that within a sphere whose radius is about 0.4 of its atom's shortest bond.", "A label such as Se1 counts that element's sites, in the structure's order.", "The values with spin–orbit coupling rest on a further run, with no atom moved and the spins started along c. All the others leave it out. A small change in an actinide's spin doesn't show that the coupling matters little.", "A partly filled 5f shell has several states in r²SCAN, and a calculation can end in one that is up to 0.1 eV per atom above the lowest, with another gap and another ranking of the magnetic orders.", "The moments on plutonium are the spins alone, without the orbital moment, which opposes the spin and is usually as large or larger. The real moments on plutonium, and their order, may be quite different, or they may vanish. With five 5f electrons plutonium's real moment is about 1 μB at most, and with six it is zero, so a larger spin here doesn't mean a larger real moment.", "r²SCAN puts the filled 5f levels of plutonium too high and the empty ones too low, so the real gap may be much wider than r²SCAN's."], "caution": "Some of these results are doubtful; see the notes after them.", "structure": {"cell": {"a": 15.019, "b": 4.18, "c": 7.689, "beta": 115.11}, "sites": [["Na", "4i", 0.1409, 0, 0.5557], ["Ag", "4i", 0.32, 0, 0.016], ["Pu", "2a", 0, 0, 0], ["Se", "4i", 0.209, 0, 0.2262], ["Se", "4i", 0.4946, 0, 0.74]], "relaxed_in": "r²SCAN", "starting_structure": "a calculated one from the Alexandria database"}, "values": {"magnetic_order": "antiferromagnetic", "kind_of_order_is_decided_in_this_method": true, "net_moment_μB_per_formula_unit": 0.0, "site_moments_μB": {"Pu": [4.35, -4.35], "Se1": [0.07, -0.07], "Se2": [0.09, -0.09]}, "with_spin_orbit": {"sizes_of_spin_moments_μB": {"Pu": 4.11}}, "without_it_on_the_same_k_points": {"sizes_of_spin_moments_μB": {"Pu": 4.35}}, "list_of_orders": [{"order": "the ground state's order (spins opposed in none of the Pu–Pu pairs at 4.18 Å, all at 7.69 Å and all at 7.79 Å)", "energy_meV_per_magnetic_atom": -8.5}, {"order": "spins opposed in none of the Pu–Pu pairs at 4.18 Å, none at 7.69 Å and all at 7.79 Å", "energy_meV_per_magnetic_atom": -4.5}, {"order": "spins opposed in none of the Pu–Pu pairs at 4.18 Å, all at 7.69 Å and none at 7.79 Å", "energy_meV_per_magnetic_atom": -1.8}, {"order": "parallel spins", "energy_meV_per_magnetic_atom": 0}, {"order": "spins opposed in all of the Pu–Pu pairs at 4.18 Å, all at 7.69 Å and half at 7.79 Å", "energy_meV_per_magnetic_atom": 12.0}]}, "ground_state": {"method": "r²SCAN", "program": "dft", "energy_above_hull_meV_per_atom": 13}, "notes_on_the_results": {"notes": ["By their coarse meshes of k-points, the list's energies can be several meV off.", "Spins are parallel out to 4.18 Å, and opposed in all of the Pu–Pu pairs at 7.69 Å and in all at 7.79 Å.", "This is the lowest state found from six collinear starts. The list's distances and energies, per Pu, are from rougher runs with fewer k-points, on the structure relaxed from parallel spins. With the full k-points, and relaxed only where that promised a gain, this state lies 8.4 meV per Pu below parallel spins. Relaxing this order promised next to no gain, so its structure is the one to which the parallel start relaxed. The list leaves out further states, from +13.9 up.", "The ground state's band edges weren't searched for again with spin–orbit coupling, so its gap with that may be too wide."]}}